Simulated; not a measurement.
{"fragment": "SiBrCl", "formula": "SiBrCl", "face": "TiSi(210)", "about": "Part of a network of reactions for the thermal atomic layer deposition of TiSi on itself. The slab was cut from the crystal at rev-vdW-DF2's lattice (a = 6.520, b = 3.632, c = 4.994 Å), and is 8.2 Å thick, with its lowest 56% of atoms held and Si outermost. In rev-vdW-DF2 it had the lowest surface energy of 38 endings of 9 low-index faces that aren't polar, each in its smallest cell, at chemical potentials midway between those of the film's equilibria with its two neighbouring solids. In rev-vdW-DF2's tests of this slab with Cl, CO and an adatom, a finer k-mesh than the energies' moved an energy of adsorption by up to 0.005 eV (0.3%), a wider cell (where the site was the same) by 0.006 eV (0.4%), and more held layers by 0.03 eV (1.6%), where the percentages are of those energies' mean size.", "method": "Plane-wave PAW DFT. rev-vdW-DF2 made the structures and vibrations, from starts that learned potentials proposed, and r²SCAN+rVV10, optB88-vdW and RPBE are single points on those structures. optB88-vdW is close kin to rev-vdW-DF2, so their agreement shows little, and RPBE has no dispersion, so it binds large fragments too weakly. A star marks what is adsorbed. Each fragment is alone in its cell on a clean face, where a film that grows is crowded and rough. Energies are electronic, with no zero-point energy unless they say so. The slab is Ti32Si32, with its lowest 36 atoms held, in a cell of 0.97 nm² by 25 Å, with a dipole correction. Its k-mesh is 2×2 shifted for structures and 3×3 shifted for energies, which are extrapolated from a Gaussian smearing of 0.2 eV. Each energy had a search for lower electronic states. rev-vdW-DF2's also tested for a magnet, and the other methods have spin only where it found one. Free molecules and solids were relaxed in rev-vdW-DF2 too, in cells and meshes of their own, and each method has one cutoff for them and the slab. Atoms count as bonded within 1.22 times the sum of their covalent radii plus 0.1 Å, and hollows of different stacking aren't told apart. Wavenumbers are with the slab held still, so by the reduced mass the stretch of a bond to one of its atoms is too low, by up to about half where that atom is much the lighter.", "search": "The learned potential PET-MAD relaxed 112 starts, which were made by docking it at random sites. It then tried 64 changes to the lowest. Another learned potential relaxed 144 more starts. DFT relaxed 5 of the proposed structures.", "known_errors": ["Against 9 binding energies of H, O and small molecules on Ru, Rh and Ir, derived from measurements, the mean absolute error was 0.33 eV (29% of the mean size) in rev-vdW-DF2, 0.49 (43%) in r²SCAN+rVV10, 0.33 (29%) in optB88-vdW and 0.29 (25%) in RPBE. In rev-vdW-DF2, all of them were too strong. RPBE's error is mostly that of NH₃ and two alkanes, which it binds too weakly or not at all. In rev-vdW-DF2, 7 differences between them of over 0.2 eV (0.61 on average) were 25% off, and 100% had the right sign. So rev-vdW-DF2 missed our pass mark (0.2 eV and 25%, with differences under 50% off and 85% right in sign). Trends between faces are barely tested. No measured case had a halogen, a precursor or a large ligand, or was on Mo or a compound.", "A random 75 early fragments were searched again, about three times as hard and from another seed. In rev-vdW-DF2 that found a state over 0.1 eV lower (3% of a mean formation energy) in 6 of them, by at most 0.8 eV. The larger ones among them had had about 50 to 65 starts on PET-MAD, where later ones have 112."], "first_starts_that_became_something_else_on_PET-MAD": {"SiCl* + Br*": 5, "Br* + Cl* + Si*": 4, "SiBr* + Cl*": 1}, "formation_energy_eV": {"reaction": "HCl(g) + SiH4(g) + HBr(g) → SiBrCl* + 3 H2(g)", "rev-vdW-DF2": -2.8, "r²SCAN+rVV10": -2.66, "optB88-vdW": -2.8, "RPBE": -1.66, "range": "1.14 eV, 46% of their mean size (0.14 eV without RPBE)", "signs": "agree"}, "in_rev-vdW-DF2": {"bonded": "Cl to 1 Ti; Si to 1 Si and 2 Ti; Br to 1 Ti", "bonds_to_the_slab_Å": {"Cl1–Ti(s)": [2.57], "Si2–Ti(s)": [2.43, 3.12], "Si2–Si(s)": [2.79], "Br3–Ti(s)": [2.73]}, "own_bonds_Å": {"Cl1–Si2": 2.23, "Si2–Br3": 2.43}, "bader_charge_e": -0.64, "bader_charges_e": {"Cl1": -0.71, "Si2": 0.64, "Br3": -0.58}, "work_function_eV": {"clean": 4.59, "with_it": 4.68}, "d_band_centre_of_the_bonded_atoms_when_clean_eV": 1.03, "largest_move_of_a_slab_atom_Å": 0.18, "wavenumbers_cm-1": "50 65 95 108 134 141 175 272 370", "poses_and_their_eV_above_it_on_the_structures_mesh": [["Cl to 1 Ti; Si to 1 Si and 2 Ti; Br to 1 Ti", 0.0], ["Si to 1 Si and 2 Ti; Br to 1 Ti", 0.2], ["Cl to 1 Ti; Si to 1 Si and 2 Ti; Br to 1 Ti", 0.22], ["Cl to 1 Ti; Si to 1 Si and 2 Ti", 0.23]], "structure_Å": "Cl1 0.00 0.00 2.21; Si2 1.89 -0.90 1.43; Br3 1.74 -3.13 2.40; Ti(s) -0.16 0.75 -0.24; Si(s) 0.38 -1.67 -0.79; Ti(s) 2.73 -0.50 -0.82; Ti(s) 2.10 -3.64 -0.26"}, "run_times": ["a search for a fragment's poses with the learned potential PET-MAD (67 atoms): 276 s on 16 vCPUs (Intel Xeon).", "relaxations with a learned potential, and not DFT (67 atoms): 12 s on one shared H100.", "rev-vdW-DF2 relaxation of a slab, 6 runs (64 to 67 atoms): 39 to 133 s each on 16 vCPUs (AMD EPYC, Intel Xeon).", "rev-vdW-DF2 single point on a slab, with a search for lower electronic states, 3 runs (64 to 67 atoms): 60 to 227 s each on 16 vCPUs (AMD EPYC, Intel Xeon).", "r²SCAN+rVV10 single point on a slab, with a search for lower electronic states, 2 runs (64 to 67 atoms): 269 to 346 s each on 16 vCPUs (Intel Xeon).", "optB88-vdW single point on a slab, with a search for lower electronic states, 2 runs (64 to 67 atoms): 45 to 72 s each on 16 vCPUs (AMD EPYC, Intel Xeon).", "RPBE single point on a slab, with a search for lower electronic states, 2 runs (64 to 67 atoms): 31 to 32 s each on 16 vCPUs (Intel Xeon).", "rev-vdW-DF2 force constants of an adsorbate by finite differences in the DFT code (67 atoms): 166 s on 16 vCPUs (AMD EPYC)."]}